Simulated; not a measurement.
{"formula": "La5Y7", "space_group": "C2/m", "property": "a calculation that gave no result", "of": {"calculation": "small strains"}, "method": {"name": "small strains, for the crystal as relaxed in r²SCAN", "program": "The DFT code for the ground state"}, "notes": ["The remaining notes are on the crystal's structure and ground state.", "r²SCAN can give a metal moments that are too large, or that the real one lacks, and can choose the wrong order."], "structure": {"cell": {"a": 19.257, "b": 3.707, "c": 13.507, "beta": 118.34}, "sites": [["La", "2a", 0, 0, 0], ["La", "4i", 0.1649, 0, 0.4963], ["La", "4i", 0.3058, 0, 0.2506], ["Y", "2d", 0, 0.5, 0.5], ["Y", "4i", 0.0263, 0, 0.7505], ["Y", "4i", 0.3341, 0, 0.0038], ["Y", "4i", 0.3628, 0, 0.7526]], "relaxed_in": "r²SCAN", "starting_structure": "a calculated one from the Alexandria database"}, "ground_state": {"method": "r²SCAN", "program": "dft", "energy_above_hull_meV_per_atom": 13, "magnetic_order": "antiferromagnetic"}, "notes_on_the_results": {"notes": ["It was stopped before it finished."]}, "run_times": {"this_calculation": ["r²SCAN relaxation in a fixed cell, with its SCF unconverged, 13 runs (12 atoms, 12×12×12 k-mesh, spin-polarised): 72 min to 4.8 h each on 16 vCPUs, summing to 36 h.", "r²SCAN relaxation in a fixed cell, 6 runs (12 atoms, 12×12×12 k-mesh, spin-polarised): from 17 min (3 steps) to 23 min (5 steps) on 32 vCPUs (AMD EPYC), summing to 2.0 h.", "r²SCAN relaxation in a fixed cell, 4 runs (12 atoms, 12×12×12 k-mesh, spin-polarised, 4 steps): 6.6 to 8.1 h each on 16 vCPUs (AMD EPYC), summing to 30 h.", "Together these used 1118 vCPU-hours."]}}